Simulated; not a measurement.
{"formula": "Pd6BP", "space_group": "R-3", "property": "orbital make-up of the electronic states", "method": {"name": "r²SCAN, with Löwdin's projections of the states", "program": "our DFT code", "known_error": "In our tests on 61 crystals, our DFT code and VASP agreed within 0.05 eV on a centre and 1 point on a share nine times in ten, but another choice of orbitals often changes a share by 10 to 60% of itself, and typically moves a centre by 0.1 eV, or by 0.3 for an early metal's d and 0.7 for a metal's p."}, "notes": ["Our DFT code projects the states on free atoms' orbitals, made orthogonal by Löwdin's method, and our own script averages over energy, so counts and shares are approximate.", "A shell's centre is the mean energy of the middle 80% of its filled states, over all its element's atoms, and its marks are the means around their 10% and 90% points. Its count includes its share of the bonds, so a formally empty shell has one too.", "Energies are from the Fermi level, and states are counted down to −12 eV, or −17 for B 2p and P 3p. A shell may have gaps between its marks, so its centre is a mean and needn't be a level. Weight in a distant band can pull a mark far out, and the centre too.", "Densities of states are of both spins, and are converged to about 5%, except beside narrow peaks and in dips. Those at the Fermi level are averaged over about 0.1 eV, so beside a steep edge they take in its tail.", "The rest of the states lies in shells that aren't named, such as most elements' outer s, or in no orbital, as between the atoms. Most metals' empty p shells aren't projected on, so their neighbours' counts and shares take in part of that weight."], "structure": {"cell": {"a": 5.312, "c": 14.143}, "sites": [["Pd", "18f", 0.0122, 0.3691, 0.4141], ["B", "3a", 0, 0, 0], ["P", "3b", 0, 0, 0.5]], "relaxed_in": "r²SCAN", "starting_structure": "a calculated one from the Alexandria database"}, "values": {"filled_shells": {"Pd 4d": {"electrons_per_atom": 9.2, "centre_eV": -3.15, "lower_mark_eV": -5.5, "upper_mark_eV": -1.4}, "B 2p": {"electrons_per_atom": 2.3, "centre_eV": -4.86, "lower_mark_eV": -6.5, "upper_mark_eV": -1.4}, "P 3p": {"electrons_per_atom": 3.4, "centre_eV": -5.33, "lower_mark_eV": -6.8, "upper_mark_eV": -1.0}}, "states_at_the_fermi_level_per_eV_per_atom": 0.47, "mean_states_per_eV_per_atom_in_ranges_from_the_fermi_level": {"−1.5 to 0 eV": 0.65, "−0.3 to 0 eV": 0.36, "0 to 0.3 eV": 0.41, "0 to 1.5 eV": 0.26}, "shares_at_the_fermi_level_percent": {"Pd 4d": 54, "P 3p": 19, "B 2p": 7, "the rest": 19}, "states_at_the_fermi_level_per_eV_per_atom_of_its_element": {"Pd 4d": 0.34, "B 2p": 0.28, "P 3p": 0.73}}, "ground_state": {"method": "r²SCAN", "program": "our DFT code", "energy_above_hull_meV_per_atom": 34, "magnetic_order": "none"}, "notes_on_the_results": {"notes": ["Within 1.5 eV of the Fermi level the density of states, per eV and atom and averaged over about 0.1 eV, is highest (1.82) at the lower end of that range. Within 1.5 eV of the Fermi level it is lowest (0.13) at +0.80 eV."]}, "run_times": {"this_property": ["Our DFT code, r²SCAN single point with density of states (8 atoms, 8×8×8 k-mesh, 15×15×15 k-mesh for the density of states): 23 s on 16 vCPUs (AMD EPYC)."]}}